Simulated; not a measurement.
{"formula": "Cs3Na2InI6", "space_group": "C2/m", "property": "Bader charges", "method": {"name": "r²SCAN+rVV10, with Bader's analysis of the density", "program": "our DFT code", "known_error": "In our tests on over 100 crystals, our DFT code's and VASP's mean charges of an element differed by 0.01 e in the median, and by about 0.3 e at most, in perchlorates, where our DFT code's match a calculation with all the electrons."}, "notes": ["Sites are numbered by element in the order of the structure's list, and are given only where an element's atoms differ by 0.05 e or more.", "A Bader charge is not an oxidation state: in a salt it's usually smaller, and in an alloy it also counts how the atoms share the space.", "Our own script averages the atoms' charges, and gives any maximum of the density on a bond between two like atoms of a non-metal or metalloid to those atoms.", "The values leave out spin–orbit coupling.", "The remaining notes are on the crystal's structure and ground state.", "The gap of a halide in r²SCAN+rVV10 is typically 25 to 35% too narrow, by our tests."], "values": {"mean_charges_e": {"Cs": 0.8, "Na": 0.88, "In": 0.63, "I": -0.8}, "charges_of_unlike_sites_e": {"I1": -0.8, "I2": -0.84, "I3": -0.75}, "mean_basin_volumes_Å3": {"Cs": 41.2, "Na": 11.1, "In": 33.3, "I": 58.9}}, "structure": {"cell": {"a": 22.005, "b": 4.954, "c": 10.232, "beta": 104.69}, "sites": [["Cs", "2a", 0, 0, 0], ["Cs", "4i", 0.3389, 0, 0.6639], ["Na", "4i", 0.3283, 0, 0.1583], ["In", "2c", 0, 0, 0.5], ["I", "4i", 0.1642, 0, 0.6201], ["I", "4i", 0.1766, 0, 0.0615], ["I", "4i", 0.4823, 0, 0.2589]], "relaxed_in": "r²SCAN+rVV10", "starting_structure": "a calculated one from the Alexandria database"}, "ground_state": {"method": "r²SCAN+rVV10", "program": "our DFT code", "energy_above_hull_meV_per_atom": 62, "magnetic_order": "none"}, "run_times": {"this_property": ["Our DFT code, r²SCAN+rVV10 single point with Bader charges (12 atoms, 80 k-points): 24 s on 16 vCPUs (Intel Xeon)."]}}